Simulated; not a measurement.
{"material": "ScGe on InGaAs₂(110)", "family": "metallic compounds on III–V and II–VI semiconductors", "design": {"semiconductor": "InGaAs2", "face": "(110)", "contact": "ScGe"}, "name": "ScGe on InGaAs₂(110)", "semiconductor": "InGaAs2", "semiconductor_face": "(110)", "contact": "ScGe", "contact_structure": "CrB type", "contact_space_group": "Cmcm", "spin": "none, so any magnetic order is left out", "terminating_element": null, "segregated_element": null, "method": "Periodic cells of alternating semiconductor and contact, each with two interfaces and its own orientation of the contact, which takes the strain. The learned potential PET-MAD chose each cell's endings and arrangement. Our DFT code then relaxed all but the semiconductor's middle in r²SCAN (PAW, 480 eV). A barrier joins r²SCAN's Fermi level to the bulk's HSE06 band edges through the electrostatic potential in that middle, with spin–orbit coupling in the valence edge. It and the interface energy are means of the cell's two interfaces. The interface energy is against the bulk semiconductor and the strained contact, whose strain energy is the learned potential's, at the chemical potentials given, which are in the middle of any range that is left free, and against the pure element for any added atoms. That with no reservoir has each cell at the potentials that favour it least, of those that the two crystals allow with the difference between the two mixed elements held as given. A relaxation has settled once its forces are under 0.12 eV/Å and the next step promises under 0.03 eV, or once they are under 0.35 eV/Å and two steps have gained under 0.03 eV.", "check_against_measurements": {"summary": "This method failed its comparison with measurements on such contacts. Against 47 published barriers of cleanly laid contacts on III–V crystals, nearly all pure metals and two on an antimony-covered face, it was 0.30 eV off (root mean square), and 0.19 eV too low on average. The difference between two contacts on one crystal was 0.22 eV off, which is worse than the 0.17 eV of predicting none, though the difference between two semiconductors under one metal did beat that. These compounds, the ordered alloys and interface energies are unchecked. So these values are this method's, and aren't known to be a real contact's.", "properties": {}}, "notes": ["arsenic's chemical potential is against its layers as r²SCAN relaxed them, which lie much further apart than in grey arsenic", "every interface is clean and at 0 K; the search lets the outer 3 to 4 Å of each crystal mix, which for a reactive metal can take up most or all of the contact, as that may be only 11 Å thick", "the search is short and can miss the lowest arrangement, and the barriers have no image lowering or band bending", "the k-mesh is shifted to leave out the zone's centre, so states at a band's very edge aren't sampled; a negative barrier means that the Fermi level lies in the band, and its size is rough", "VASP supplied the band edges' small steps from the k-mesh to the true extrema, and the spin–orbit shift", "the two mixed elements' chemical potentials differ as the energies of formation of InAs and GaAs do, or as nearly as the contact allows", "InGaAs₂ is an ordered crystal, which stands for the alloy with equal parts"], "caution": "Some of these results are doubtful; see the notes after them.", "electron_barrier_eV": -0.18, "hole_barrier_eV": 0.7, "hse06_band_gap_eV": 0.52, "interface_energy_J_per_m2": 0.12, "interface_energy_with_no_reservoir_J_per_m2": 1.02, "values_are": "means over the cells", "cells_without_a_result": 0, "barrier_standard_error_eV": 0.17, "barrier_standard_error_is": "from these cells' scatter", "chemical_potentials_against_the_elements_eV": {"In": -0.36, "Ga": -0.49, "As": -0.36, "Sc": -0.91, "Ge": -0.91}, "cells": [{"contact_face": "(021)", "contact_strains_percent": [3.5, -5.9], "area_angstrom2": 98.4, "formula": "As53Ga28Ge32In24Sc42", "electron_barrier_eV": -0.03, "hole_barrier_eV": 0.55, "interface_energy_J_per_m2": 0.09, "k_mesh": [4, 2, 1], "largest_force_eV_per_angstrom": 0.098, "relaxation_settled": true, "thickest_mixed_layer_angstrom": 2.0, "contact_atoms": 74, "contact_atoms_over_3.6_angstrom_from_the_semiconductors": 49, "structure_from_the_learned_potential": {"lattice_angstrom": [[8.308, 0.0, 0.0], [0.0, 11.84, 0.0], [-2.554, -4.064, 41.404]], "species": ["Sc", "Sc", "Sc", "Sc", "Sc", "Sc", "Sc", "Sc", "Ge", "Ge", "Ge", "Ge", "Ge", "Ge", "Ge", "Ge", "Sc", "Sc", "Sc", "Sc", "Sc", "Sc", "Sc", "Sc", "Ga", "Ga", "As", "As", "As", "As", "Ga", "Ga", "Sc", "In", "Sc", "In", "As", "As", "In", "As", "As", "In", "As", "Ga", "Ga", "Ga", "Ga", "As", "As", "As", "As", "In", "As", "In", "As", "In", "As", "In", "Ga", "As", "Ga", "As", "Ga", "As", "Ga", "As", "As", "In", "As", "In", "As", "In", "As", "In", "Ga", "As", "Ga", "As", "Ga", "As", "Ga", "As", "As", "In", "As", "In", "As", "In", "As", "In", "Ga", "As", "Ga", "As", "Ga", "As", "Ga", "As", "As", "As", "As", "As", "In", "In", "In", "In", "Ga", "Ga", "Ga", "Ga", "As", "As", "As", "As", "As", "As", "As", "In", "In", "As", "In", "In", "Ga", "Ga", "Ga", "Ga", "As", "As", "As", "As", "As", "Sc", "Sc", "Sc", "Sc", "Sc", "Sc", "Sc", "Sc", "Ge", "Ge", "Ge", "Ge", "Ge", "Ge", "Ge", "Ge", "Sc", "Sc", "Sc", "Sc", "Sc", "Sc", "Sc", "Sc", "Ge", "Ge", "Ge", "Ge", "Ge", "Ge", "Ge", "Ge", "Sc", "Sc", "Sc", "Sc", "Sc", "Sc", "Sc", "Sc", "Ge", "Ge", "Ge", "Ge", "Ge", "Ge", "Ge", "Ge"], "cartesian_positions_angstrom": [[0.023, 10.838, -16.548], [4.168, 10.838, -16.547], [2.096, 4.937, -16.524], [6.25, 4.935, -16.513], [0.016, 7.657, -16.564], [4.174, 7.655, -16.564], [6.25, 1.74, -16.51], [2.094, 1.72, -16.48], [2.096, 9.012, -15.266], [6.247, 9.012, -15.261], [4.192, 3.147, -15.195], [-0.004, 3.149, -15.193], [0.01, 5.644, -14.719], [6.248, 11.5, -14.71], [4.182, 5.642, -14.72], [2.094, 11.434, -14.559], [-0.017, 9.658, -13.601], [4.209, 9.663, -13.595], [2.097, 3.783, -13.513], [4.175, 1.048, -13.448], [0.01, 1.046, -13.447], [6.244, 3.83, -13.368], [2.098, 6.999, -13.367], [6.246, 6.963, -13.386], [0.333, 5.205, -11.903], [3.836, 5.208, -11.87], [2.086, 1.768, -11.785], [6.244, 1.64, -11.669], [4.075, 7.855, -11.599], [0.104, 7.85, -11.6], [7.487, 11.184, -11.382], [4.976, 11.204, -11.366], [2.08, 11.041, -11.198], [6.252, 5.909, -10.539], [6.237, 8.919, -9.948], [2.075, 8.478, -9.506], [-0.01, 4.526, -9.268], [4.181, 4.524, -9.272], [2.085, 2.904, -9.418], [0.098, 10.451, -9.21], [4.065, 10.453, -9.208], [6.241, 2.815, -9.305], [6.236, 7.434, -7.528], [4.252, 5.941, -7.232], [8.218, 5.941, -7.229], [4.125, 11.847, -7.216], [0.036, 11.844, -7.218], [2.081, 7.181, -7.264], [6.235, 1.292, -7.23], [2.08, 1.39, -7.276], [0.0, 10.478, -5.193], [6.231, 8.88, -5.193], [0.0, 4.557, -5.193], [6.231, 2.96, -5.193], [4.154, 10.478, -5.193], [2.077, 8.88, -5.193], [4.154, 4.557, -5.193], [2.077, 2.96, -5.193], [0.0, 0.0, -3.116], [6.231, 7.283, -3.116], [0.0, 5.92, -3.116], [6.231, 1.363, -3.116], [4.154, 0.0, -3.116], [2.077, 7.283, -3.116], [4.154, 5.92, -3.116], [2.077, 1.363, -3.116], [0.0, 10.478, -1.038], [6.231, 8.88, -1.038], [0.0, 4.557, -1.038], [6.231, 2.96, -1.038], [4.154, 10.478, -1.038], [2.077, 8.88, -1.038], [4.154, 4.557, -1.038], [2.077, 2.96, -1.038], [0.0, 0.0, 1.038], [6.231, 7.283, 1.038], [0.0, 5.92, 1.038], [6.231, 1.363, 1.038], [4.154, 0.0, 1.038], [2.077, 7.283, 1.038], [4.154, 5.92, 1.038], [2.077, 1.363, 1.038], [0.0, 10.478, 3.116], [6.231, 8.88, 3.116], [0.0, 4.557, 3.116], [6.231, 2.96, 3.116], [4.154, 10.478, 3.116], [2.077, 8.88, 3.116], [4.154, 4.557, 3.116], [2.077, 2.96, 3.116], [0.0, 0.0, 5.193], [6.231, 7.283, 5.193], [0.0, 5.92, 5.193], [6.231, 1.363, 5.193], [4.154, 0.0, 5.193], [2.077, 7.283, 5.193], [4.154, 5.92, 5.193], [2.077, 1.363, 5.193], [8.304, 10.456, 7.228], [8.297, 4.516, 7.232], [4.169, 4.54, 7.243], [4.146, 10.473, 7.278], [2.078, 8.883, 7.271], [6.214, 8.885, 7.276], [2.091, 2.931, 7.305], [6.22, 2.902, 7.32], [8.265, 5.981, 9.194], [4.161, 5.991, 9.222], [0.03, 11.771, 9.29], [4.147, 11.721, 9.418], [2.06, 7.277, 9.343], [2.096, 1.288, 9.403], [6.233, 1.241, 9.412], [6.232, 7.37, 9.417], [8.248, 4.552, 11.152], [4.166, 4.53, 11.158], [0.085, 10.442, 11.371], [2.046, 3.031, 11.362], [6.212, 2.912, 11.415], [4.11, 10.372, 11.548], [2.056, 8.667, 11.562], [6.215, 8.807, 11.682], [1.302, 11.682, 13.114], [8.286, 5.346, 13.42], [4.278, 5.238, 13.457], [3.877, 11.4, 13.871], [1.75, 7.29, 13.836], [5.937, 7.224, 13.841], [1.507, 2.456, 13.9], [5.764, 2.61, 13.981], [7.722, 10.773, 14.604], [3.679, 3.372, 15.51], [7.846, 3.418, 15.537], [5.784, 0.601, 15.656], [3.699, 6.631, 15.678], [1.528, 9.271, 15.657], [5.816, 9.242, 15.687], [7.881, 6.61, 15.718], [1.615, 0.573, 15.727], [3.681, 10.555, 16.822], [1.633, 4.754, 16.844], [5.774, 4.76, 16.854], [7.848, 10.656, 17.079], [3.705, 1.291, 17.374], [7.849, 1.355, 17.43], [1.627, 7.195, 17.513], [5.775, 7.182, 17.521], [5.757, 2.687, 18.704], [1.636, 2.686, 18.704], [3.699, 8.592, 18.752], [7.85, 8.572, 18.758], [3.7, 5.393, 18.722], [7.854, 5.383, 18.734], [5.711, 11.328, 18.729], [1.672, 11.328, 18.743], [7.845, 0.852, 20.003], [3.694, 0.866, 20.021], [1.62, 6.788, 20.044], [5.774, 6.792, 20.049], [7.851, 3.331, 20.493], [3.698, 3.344, 20.49], [1.618, 9.274, 20.53], [5.778, 9.278, 20.53], [7.851, 10.654, 21.823], [3.696, 10.652, 21.813], [1.618, 4.709, 21.779], [5.775, 4.71, 21.779], [7.852, 7.48, 21.828], [3.695, 7.478, 21.821], [1.616, 1.534, 21.786], [5.773, 1.534, 21.787], [7.849, 2.914, 23.076], [3.695, 2.913, 23.075], [1.615, 8.852, 23.119], [5.775, 8.852, 23.118], [7.851, 5.401, 23.552], [3.696, 5.398, 23.542], [1.62, 11.332, 23.594], [5.773, 11.331, 23.594]]}, "structure_relaxed_in_r2scan": {"lattice_angstrom": [[8.308, 0.0, 0.0], [0.0, 11.84, 0.0], [-2.551, -4.079, 41.467]], "species": ["Sc", "Sc", "Sc", "Sc", "Sc", "Sc", "Sc", "Sc", "Ge", "Ge", "Ge", "Ge", "Ge", "Ge", "Ge", "Ge", "Sc", "Sc", "Sc", "Sc", "Sc", "Sc", "Sc", "Sc", "Ga", "Ga", "As", "As", "As", "As", "Ga", "Ga", "Sc", "In", "Sc", "In", "As", "As", "In", "As", "As", "In", "As", "Ga", "Ga", "Ga", "Ga", "As", "As", "As", "As", "In", "As", "In", "As", "In", "As", "In", "Ga", "As", "Ga", "As", "Ga", "As", "Ga", "As", "As", "In", "As", "In", "As", "In", "As", "In", "Ga", "As", "Ga", "As", "Ga", "As", "Ga", "As", "As", "In", "As", "In", "As", "In", "As", "In", "Ga", "As", "Ga", "As", "Ga", "As", "Ga", "As", "As", "As", "As", "As", "In", "In", "In", "In", "Ga", "Ga", "Ga", "Ga", "As", "As", "As", "As", "As", "As", "As", "In", "In", "As", "In", "In", "Ga", "Ga", "Ga", "Ga", "As", "As", "As", "As", "As", "Sc", "Sc", "Sc", "Sc", "Sc", "Sc", "Sc", "Sc", "Ge", "Ge", "Ge", "Ge", "Ge", "Ge", "Ge", "Ge", "Sc", "Sc", "Sc", "Sc", "Sc", "Sc", "Sc", "Sc", "Ge", "Ge", "Ge", "Ge", "Ge", "Ge", "Ge", "Ge", "Sc", "Sc", "Sc", "Sc", "Sc", "Sc", "Sc", "Sc", "Ge", "Ge", "Ge", "Ge", "Ge", "Ge", "Ge", "Ge"], "cartesian_positions_angstrom": [[0.016, 10.85, -16.56], [4.168, 10.85, -16.558], [2.092, 4.953, -16.541], [6.246, 4.954, -16.528], [0.014, 7.665, -16.578], [4.17, 7.666, -16.578], [6.248, 1.729, -16.543], [2.092, 1.729, -16.509], [2.091, 9.019, -15.272], [6.245, 9.002, -15.283], [4.2, 3.146, -15.194], [-0.014, 3.146, -15.195], [-0.0, 5.651, -14.737], [6.246, 11.489, -14.702], [4.185, 5.651, -14.737], [2.091, 11.435, -14.564], [-0.037, 9.679, -13.607], [4.219, 9.68, -13.607], [2.092, 3.793, -13.532], [4.169, 1.066, -13.442], [0.012, 1.066, -13.442], [6.246, 3.869, -13.381], [2.094, 7.014, -13.346], [6.244, 6.999, -13.347], [0.284, 5.189, -11.948], [3.9, 5.191, -11.941], [2.09, 1.74, -11.778], [6.243, 1.657, -11.652], [4.047, 7.889, -11.602], [0.133, 7.886, -11.602], [7.494, 11.212, -11.367], [4.986, 11.213, -11.366], [2.088, 11.002, -11.311], [6.247, 5.923, -10.539], [6.238, 8.871, -9.92], [2.081, 8.49, -9.483], [-0.003, 4.522, -9.267], [4.173, 4.524, -9.271], [2.086, 2.9, -9.43], [0.106, 10.421, -9.217], [4.062, 10.419, -9.217], [6.239, 2.84, -9.284], [6.236, 7.445, -7.473], [4.252, 5.941, -7.236], [8.219, 5.941, -7.235], [4.117, 11.836, -7.237], [0.043, 11.836, -7.237], [2.081, 7.182, -7.248], [6.234, 1.28, -7.226], [2.08, 1.39, -7.276], [0.0, 10.478, -5.193], [6.231, 8.88, -5.193], [0.0, 4.557, -5.193], [6.231, 2.96, -5.193], [4.154, 10.478, -5.193], [2.077, 8.88, -5.193], [4.154, 4.557, -5.193], [2.077, 2.96, -5.193], [0.0, 0.0, -3.116], [6.231, 7.283, -3.116], [0.0, 5.92, -3.116], [6.231, 1.363, -3.116], [4.154, 0.0, -3.116], [2.077, 7.283, -3.116], [4.154, 5.92, -3.116], [2.077, 1.363, -3.116], [0.0, 10.478, -1.038], [6.231, 8.88, -1.038], [0.0, 4.557, -1.038], [6.231, 2.96, -1.038], [4.154, 10.478, -1.038], [2.077, 8.88, -1.038], [4.154, 4.557, -1.038], [2.077, 2.96, -1.038], [0.0, 0.0, 1.038], [6.231, 7.283, 1.038], [0.0, 5.92, 1.038], [6.231, 1.363, 1.038], [4.154, 0.0, 1.038], [2.077, 7.283, 1.038], [4.154, 5.92, 1.038], [2.077, 1.363, 1.038], [0.0, 10.478, 3.116], [6.231, 8.88, 3.116], [0.0, 4.557, 3.116], [6.231, 2.96, 3.116], [4.154, 10.478, 3.116], [2.077, 8.88, 3.116], [4.154, 4.557, 3.116], [2.077, 2.96, 3.116], [0.0, 0.0, 5.193], [6.231, 7.283, 5.193], [0.0, 5.92, 5.193], [6.231, 1.363, 5.193], [4.154, 0.0, 5.193], [2.077, 7.283, 5.193], [4.154, 5.92, 5.193], [2.077, 1.363, 5.193], [8.306, 10.454, 7.217], [8.293, 4.527, 7.226], [4.17, 4.548, 7.235], [4.148, 10.476, 7.26], [2.081, 8.886, 7.273], [6.217, 8.887, 7.28], [2.088, 2.944, 7.303], [6.221, 2.908, 7.321], [8.265, 5.992, 9.197], [4.174, 6.003, 9.221], [0.035, 11.772, 9.286], [4.142, 11.732, 9.395], [2.066, 7.282, 9.336], [2.093, 1.303, 9.388], [6.235, 1.24, 9.391], [6.235, 7.386, 9.421], [8.244, 4.55, 11.137], [4.178, 4.537, 11.142], [0.094, 10.434, 11.348], [2.054, 3.055, 11.339], [6.211, 2.91, 11.394], [4.125, 10.402, 11.51], [2.085, 8.688, 11.557], [6.228, 8.84, 11.7], [1.264, 11.719, 13.113], [8.314, 5.361, 13.41], [4.333, 5.209, 13.468], [3.853, 11.583, 13.805], [1.772, 7.304, 13.818], [5.91, 7.26, 13.837], [1.504, 2.435, 13.855], [5.758, 2.609, 13.954], [7.722, 10.77, 14.618], [3.663, 3.351, 15.5], [7.842, 3.402, 15.511], [5.803, 0.588, 15.642], [3.683, 6.609, 15.678], [1.456, 9.239, 15.707], [5.872, 9.208, 15.747], [7.881, 6.584, 15.728], [1.595, 0.555, 15.734], [3.67, 10.532, 16.778], [1.629, 4.745, 16.839], [5.774, 4.744, 16.836], [7.853, 10.669, 17.105], [3.708, 1.283, 17.372], [7.843, 1.372, 17.424], [1.624, 7.171, 17.525], [5.767, 7.149, 17.537], [5.759, 2.687, 18.732], [1.635, 2.679, 18.724], [3.7, 8.574, 18.748], [7.845, 8.56, 18.764], [3.703, 5.375, 18.742], [7.852, 5.366, 18.769], [5.699, 11.316, 18.728], [1.681, 11.311, 18.754], [7.844, 0.834, 20.026], [3.697, 0.846, 20.054], [1.622, 6.767, 20.081], [5.772, 6.774, 20.082], [7.85, 3.315, 20.521], [3.695, 3.329, 20.507], [1.621, 9.254, 20.54], [5.768, 9.262, 20.534], [7.85, 10.631, 21.821], [3.695, 10.638, 21.83], [1.616, 4.703, 21.819], [5.775, 4.704, 21.82], [7.851, 7.475, 21.844], [3.695, 7.477, 21.845], [1.608, 1.522, 21.811], [5.78, 1.521, 21.814], [7.849, 2.92, 23.114], [3.695, 2.912, 23.096], [1.615, 8.852, 23.148], [5.776, 8.853, 23.143], [7.85, 5.405, 23.604], [3.696, 5.396, 23.572], [1.618, 11.327, 23.63], [5.771, 11.326, 23.628]]}}, {"contact_face": "(010)", "contact_strains_percent": [4.8, 3.5], "area_angstrom2": 98.4, "formula": "As48Ga21Ge24In23Sc33", "electron_barrier_eV": -0.51, "hole_barrier_eV": 1.03, "interface_energy_J_per_m2": 0.11, "rough_electron_barriers_at_the_semiconductors_upper_and_lower_faces_from_the_field_in_its_middle_eV": [-0.66, -0.36], "k_mesh": [4, 2, 1], "largest_force_eV_per_angstrom": 0.116, "relaxation_settled": true, "thickest_mixed_layer_angstrom": 0.4, "contact_atoms": 57, "contact_atoms_over_3.6_angstrom_from_the_semiconductors": 33, "structure_from_the_learned_potential": {"lattice_angstrom": [[8.308, 0.0, 0.0], [0.0, 11.84, 0.0], [0.048, 2.711, 35.958]], "species": ["Ge", "Ge", "Ge", "Ge", "Ge", "Ge", "Sc", "Sc", "Sc", "Sc", "Sc", "Sc", "Ga", "Sc", "Sc", "Sc", "Sc", "Sc", "As", "As", "As", "As", "As", "As", "As", "As", "In", "In", "In", "In", "Ga", "Ga", "Ga", "Ga", "As", "As", "As", "As", "As", "In", "As", "In", "As", "In", "As", "In", "Ga", "As", "Ga", "As", "Ga", "As", "Ga", "As", "As", "In", "As", "In", "As", "In", "As", "In", "Ga", "As", "Ga", "As", "Ga", "As", "Ga", "As", "As", "In", "As", "In", "As", "In", "As", "In", "Ga", "As", "Ga", "As", "Ga", "As", "Ga", "As", "As", "As", "As", "As", "In", "In", "In", "In", "Ga", "Ga", "Ga", "Ga", "As", "As", "As", "As", "As", "As", "As", "As", "In", "In", "In", "Sc", "Sc", "Sc", "Sc", "Sc", "Sc", "Sc", "Sc", "Sc", "Sc", "Ge", "Ge", "Ge", "Ge", "Ge", "Ge", "Ge", "Ge", "Ge", "Ge", "Ge", "Ge", "Sc", "Sc", "Sc", "Sc", "Sc", "Sc", "Sc", "Sc", "Sc", "Sc", "Sc", "Sc", "Ge", "Ge", "Ge", "Ge", "Ge", "Ge"], "cartesian_positions_angstrom": [[4.11, 1.324, -14.765], [8.204, 1.275, -14.635], [8.27, 9.259, -14.625], [8.289, 5.3, -14.584], [4.067, 9.242, -14.629], [4.094, 5.26, -14.561], [6.191, 3.304, -14.268], [6.184, 7.322, -14.248], [2.044, 7.277, -14.201], [6.126, 11.162, -14.181], [2.034, 3.223, -14.151], [2.012, 11.285, -14.095], [4.393, 0.394, -12.175], [0.011, 9.111, -11.917], [4.105, 9.13, -11.897], [7.972, 1.032, -11.881], [4.375, 5.376, -11.802], [8.156, 5.482, -11.775], [2.267, 1.819, -11.817], [6.421, 3.255, -11.734], [6.213, 7.38, -11.52], [2.079, 7.253, -11.504], [8.258, 10.665, -9.626], [4.131, 10.56, -9.528], [0.104, 4.654, -9.241], [4.118, 4.662, -9.251], [2.124, 2.951, -9.373], [2.034, 8.942, -9.303], [6.217, 8.954, -9.227], [6.255, 3.198, -9.08], [0.01, 11.803, -7.293], [4.128, 11.789, -7.289], [4.137, 5.96, -7.208], [0.059, 5.942, -7.202], [2.079, 1.325, -7.326], [6.224, 1.292, -7.315], [2.08, 7.341, -7.266], [6.259, 7.273, -7.261], [0.0, 10.478, -5.193], [6.231, 8.88, -5.193], [0.0, 4.557, -5.193], [6.231, 2.96, -5.193], [4.154, 10.478, -5.193], [2.077, 8.88, -5.193], [4.154, 4.557, -5.193], [2.077, 2.96, -5.193], [0.0, 0.0, -3.116], [6.231, 7.283, -3.116], [0.0, 5.92, -3.116], [6.231, 1.363, -3.116], [4.154, 0.0, -3.116], [2.077, 7.283, -3.116], [4.154, 5.92, -3.116], [2.077, 1.363, -3.116], [0.0, 10.478, -1.038], [6.231, 8.88, -1.038], [0.0, 4.557, -1.038], [6.231, 2.96, -1.038], [4.154, 10.478, -1.038], [2.077, 8.88, -1.038], [4.154, 4.557, -1.038], [2.077, 2.96, -1.038], [0.0, 0.0, 1.038], [6.231, 7.283, 1.038], [0.0, 5.92, 1.038], [6.231, 1.363, 1.038], [4.154, 0.0, 1.038], [2.077, 7.283, 1.038], [4.154, 5.92, 1.038], [2.077, 1.363, 1.038], [0.0, 10.478, 3.116], [6.231, 8.88, 3.116], [0.0, 4.557, 3.116], [6.231, 2.96, 3.116], [4.154, 10.478, 3.116], [2.077, 8.88, 3.116], [4.154, 4.557, 3.116], [2.077, 2.96, 3.116], [0.0, 0.0, 5.193], [6.231, 7.283, 5.193], [0.0, 5.92, 5.193], [6.231, 1.363, 5.193], [4.154, 0.0, 5.193], [2.077, 7.283, 5.193], [4.154, 5.92, 5.193], [2.077, 1.363, 5.193], [4.15, 10.404, 7.224], [0.001, 10.423, 7.236], [8.276, 4.566, 7.263], [4.18, 4.572, 7.27], [2.076, 3.019, 7.231], [2.069, 8.844, 7.263], [6.236, 8.841, 7.284], [6.226, 2.945, 7.297], [4.085, 11.792, 9.211], [0.058, 11.812, 9.229], [8.257, 5.956, 9.286], [4.193, 5.981, 9.287], [6.215, 1.305, 9.37], [2.084, 1.459, 9.337], [2.065, 7.322, 9.461], [6.23, 7.477, 9.601], [8.304, 4.465, 11.318], [4.187, 4.589, 11.37], [4.061, 10.657, 11.473], [0.076, 10.636, 11.475], [4.658, 2.0, 11.681], [7.651, 1.915, 11.764], [2.085, 8.88, 11.817], [2.046, 0.547, 11.765], [6.22, 9.277, 11.823], [2.037, 5.952, 11.852], [6.293, 6.039, 11.911], [4.238, 11.885, 14.061], [0.03, 4.055, 14.1], [4.122, 4.059, 14.103], [8.221, 11.86, 14.082], [0.02, 7.951, 14.133], [4.129, 7.936, 14.133], [2.068, 1.905, 14.409], [6.224, 2.102, 14.441], [6.224, 9.852, 14.548], [2.078, 10.031, 14.628], [2.07, 5.96, 14.605], [6.236, 5.986, 14.621], [2.075, 8.004, 16.353], [6.232, 7.974, 16.364], [2.072, 11.968, 16.36], [6.23, 11.941, 16.344], [2.073, 4.065, 16.364], [6.229, 4.032, 16.366], [8.299, 9.953, 16.779], [4.163, 9.96, 16.778], [8.314, 2.065, 16.75], [4.138, 2.063, 16.739], [8.306, 6.001, 16.82], [4.154, 6.005, 16.801], [2.083, 7.996, 19.099], [6.237, 8.007, 19.101], [2.069, 11.953, 19.109], [6.228, 11.933, 19.079], [2.05, 4.046, 19.113], [6.238, 4.03, 19.086], [8.321, 9.968, 19.533], [4.151, 9.969, 19.528], [8.299, 2.066, 19.533], [4.138, 2.068, 19.509], [8.314, 6.04, 19.556], [4.149, 6.051, 19.523]]}, "structure_relaxed_in_r2scan": {"lattice_angstrom": [[8.308, 0.0, 0.0], [0.0, 11.84, 0.0], [0.038, 2.677, 35.971]], "species": ["Ge", "Ge", "Ge", "Ge", "Ge", "Ge", "Sc", "Sc", "Sc", "Sc", "Sc", "Sc", "Ga", "Sc", "Sc", "Sc", "Sc", "Sc", "As", "As", "As", "As", "As", "As", "As", "As", "In", "In", "In", "In", "Ga", "Ga", "Ga", "Ga", "As", "As", "As", "As", "As", "In", "As", "In", "As", "In", "As", "In", "Ga", "As", "Ga", "As", "Ga", "As", "Ga", "As", "As", "In", "As", "In", "As", "In", "As", "In", "Ga", "As", "Ga", "As", "Ga", "As", "Ga", "As", "As", "In", "As", "In", "As", "In", "As", "In", "Ga", "As", "Ga", "As", "Ga", "As", "Ga", "As", "As", "As", "As", "As", "In", "In", "In", "In", "Ga", "Ga", "Ga", "Ga", "As", "As", "As", "As", "As", "As", "As", "As", "In", "In", "In", "Sc", "Sc", "Sc", "Sc", "Sc", "Sc", "Sc", "Sc", "Sc", "Sc", "Ge", "Ge", "Ge", "Ge", "Ge", "Ge", "Ge", "Ge", "Ge", "Ge", "Ge", "Ge", "Sc", "Sc", "Sc", "Sc", "Sc", "Sc", "Sc", "Sc", "Sc", "Sc", "Sc", "Sc", "Ge", "Ge", "Ge", "Ge", "Ge", "Ge"], "cartesian_positions_angstrom": [[4.12, 1.359, -14.734], [8.216, 1.324, -14.633], [8.28, 9.264, -14.628], [8.294, 5.306, -14.565], [4.083, 9.229, -14.642], [4.104, 5.269, -14.538], [6.189, 3.339, -14.266], [6.19, 7.354, -14.233], [2.051, 7.259, -14.192], [6.135, 11.179, -14.202], [2.06, 3.292, -14.145], [2.037, 11.291, -14.096], [4.348, 0.282, -12.204], [0.001, 9.122, -11.918], [4.109, 9.139, -11.908], [7.966, 1.08, -11.893], [4.368, 5.402, -11.799], [8.155, 5.496, -11.788], [2.291, 1.805, -11.82], [6.4, 3.253, -11.73], [6.214, 7.382, -11.498], [2.072, 7.26, -11.492], [8.259, 10.682, -9.631], [4.118, 10.572, -9.525], [0.103, 4.631, -9.222], [4.084, 4.642, -9.222], [2.108, 2.922, -9.392], [2.029, 8.948, -9.34], [6.216, 8.966, -9.257], [6.239, 3.218, -9.092], [0.003, 11.801, -7.315], [4.129, 11.784, -7.306], [4.125, 5.972, -7.229], [0.067, 5.948, -7.227], [2.073, 1.324, -7.302], [6.217, 1.302, -7.305], [2.075, 7.362, -7.267], [6.257, 7.281, -7.265], [0.0, 10.478, -5.193], [6.231, 8.88, -5.193], [0.0, 4.557, -5.193], [6.231, 2.96, -5.193], [4.154, 10.478, -5.193], [2.077, 8.88, -5.193], [4.154, 4.557, -5.193], [2.077, 2.96, -5.193], [0.0, 0.0, -3.116], [6.231, 7.283, -3.116], [0.0, 5.92, -3.116], [6.231, 1.363, -3.116], [4.154, 0.0, -3.116], [2.077, 7.283, -3.116], [4.154, 5.92, -3.116], [2.077, 1.363, -3.116], [0.0, 10.478, -1.038], [6.231, 8.88, -1.038], [0.0, 4.557, -1.038], [6.231, 2.96, -1.038], [4.154, 10.478, -1.038], [2.077, 8.88, -1.038], [4.154, 4.557, -1.038], [2.077, 2.96, -1.038], [0.0, 0.0, 1.038], [6.231, 7.283, 1.038], [0.0, 5.92, 1.038], [6.231, 1.363, 1.038], [4.154, 0.0, 1.038], [2.077, 7.283, 1.038], [4.154, 5.92, 1.038], [2.077, 1.363, 1.038], [0.0, 10.478, 3.116], [6.231, 8.88, 3.116], [0.0, 4.557, 3.116], [6.231, 2.96, 3.116], [4.154, 10.478, 3.116], [2.077, 8.88, 3.116], [4.154, 4.557, 3.116], [2.077, 2.96, 3.116], [0.0, 0.0, 5.193], [6.231, 7.283, 5.193], [0.0, 5.92, 5.193], [6.231, 1.363, 5.193], [4.154, 0.0, 5.193], [2.077, 7.283, 5.193], [4.154, 5.92, 5.193], [2.077, 1.363, 5.193], [4.154, 10.422, 7.219], [-0.003, 10.428, 7.222], [8.277, 4.575, 7.25], [4.178, 4.576, 7.254], [2.073, 3.019, 7.254], [2.073, 8.851, 7.279], [6.233, 8.842, 7.3], [6.227, 2.949, 7.313], [4.086, 11.819, 9.224], [0.054, 11.828, 9.226], [8.268, 5.966, 9.286], [4.181, 5.98, 9.284], [6.219, 1.337, 9.386], [2.074, 1.479, 9.358], [2.068, 7.328, 9.428], [6.225, 7.461, 9.568], [8.312, 4.474, 11.277], [4.16, 4.543, 11.31], [4.092, 10.64, 11.437], [0.047, 10.63, 11.435], [4.666, 1.98, 11.736], [7.701, 1.931, 11.771], [2.076, 8.867, 11.833], [2.059, 0.454, 11.776], [6.222, 9.202, 11.843], [2.052, 5.97, 11.848], [6.261, 6.023, 11.881], [4.253, 11.881, 14.069], [0.024, 4.06, 14.081], [4.124, 4.072, 14.086], [8.202, 11.878, 14.083], [0.049, 7.962, 14.147], [4.097, 7.96, 14.147], [2.073, 1.944, 14.374], [6.22, 2.139, 14.384], [6.227, 9.851, 14.512], [2.072, 10.049, 14.591], [2.066, 5.946, 14.562], [6.232, 5.998, 14.58], [2.07, 7.993, 16.378], [6.23, 7.966, 16.39], [2.072, 11.971, 16.359], [6.228, 11.855, 16.352], [2.078, 4.027, 16.372], [6.229, 4.059, 16.361], [8.312, 9.953, 16.794], [4.144, 9.954, 16.79], [8.3, 2.067, 16.73], [4.156, 2.062, 16.712], [8.308, 5.978, 16.82], [4.15, 5.988, 16.798], [2.077, 7.985, 19.119], [6.232, 7.998, 19.104], [2.073, 11.928, 19.105], [6.225, 11.909, 19.079], [2.054, 4.039, 19.095], [6.236, 4.043, 19.074], [8.317, 9.968, 19.533], [4.146, 9.967, 19.522], [8.303, 2.061, 19.522], [4.146, 2.079, 19.496], [8.314, 6.019, 19.561], [4.146, 6.037, 19.512]]}}, {"contact_face": "(110)", "contact_strains_percent": [-3.9, -6.1], "area_angstrom2": 73.8, "formula": "As39Ga17Ge24In18Sc34", "electron_barrier_eV": 0.0, "hole_barrier_eV": 0.52, "interface_energy_J_per_m2": 0.16, "rough_electron_barriers_at_the_semiconductors_upper_and_lower_faces_from_the_field_in_its_middle_eV": [-0.17, 0.17], "depth_of_the_deepest_atom_whose_bonding_differs_from_the_bulks_angstrom": 4.2, "k_mesh": [4, 4, 1], "largest_force_eV_per_angstrom": 0.044, "relaxation_settled": true, "thickest_mixed_layer_angstrom": 1.9, "contact_atoms": 58, "contact_atoms_over_3.6_angstrom_from_the_semiconductors": 39, "structure_from_the_learned_potential": {"lattice_angstrom": [[4.154, 5.92, 0.0], [-8.308, 5.92, 0.0], [-1.176, 2.516, 40.052]], "species": ["Ge", "Ge", "Ge", "Ge", "Ge", "Ge", "Ge", "Ge", "Sc", "Sc", "Sc", "Sc", "Sc", "Sc", "As", "As", "As", "Ga", "Sc", "Sc", "As", "Ga", "Sc", "Sc", "As", "As", "In", "In", "In", "As", "Ga", "Ga", "Ga", "As", "As", "As", "In", "As", "In", "As", "In", "Ga", "As", "Ga", "As", "Ga", "As", "As", "In", "As", "In", "As", "In", "Ga", "As", "Ga", "As", "Ga", "As", "As", "In", "As", "In", "As", "In", "Ga", "As", "Ga", "As", "Ga", "As", "As", "As", "As", "In", "In", "In", "Ga", "Ga", "Ga", "As", "As", "As", "In", "As", "As", "In", "Sc", "Sc", "Sc", "In", "As", "As", "As", "As", "Sc", "Sc", "Sc", "Sc", "Sc", "Ge", "Ge", "Ge", "Ge", "Ge", "Ge", "Ge", "Ge", "Sc", "Sc", "Sc", "Sc", "Sc", "Sc", "Sc", "Sc", "Ge", "Ge", "Ge", "Ge", "Ge", "Ge", "Ge", "Ge", "Sc", "Sc", "Sc", "Sc", "Sc", "Sc", "Sc", "Sc"], "cartesian_positions_angstrom": [[-6.364, 7.946, -15.899], [-4.278, 10.904, -15.879], [-0.225, 7.945, -15.77], [-2.323, 4.973, -15.765], [0.068, 5.531, -15.167], [-1.996, 2.566, -15.139], [-4.151, 8.579, -14.961], [-6.171, 5.615, -14.956], [0.023, 1.213, -14.142], [2.083, 4.184, -14.102], [-2.177, 7.068, -14.035], [-4.245, 4.029, -13.946], [1.009, 7.058, -13.036], [-1.06, 4.215, -13.048], [1.08, 2.667, -12.098], [3.345, 5.654, -12.043], [-1.864, 8.906, -12.116], [-3.402, 5.691, -11.933], [-6.372, 5.697, -11.916], [-4.499, 8.712, -11.752], [-2.886, 3.173, -11.423], [-1.029, 6.414, -11.215], [1.311, 4.948, -10.56], [-0.821, 2.059, -10.242], [-4.661, 6.555, -10.056], [-0.84, 4.686, -9.184], [-2.284, 9.503, -9.159], [-5.367, 9.132, -8.879], [-3.418, 3.779, -8.782], [2.074, 7.304, -7.702], [-4.177, 11.579, -7.425], [-0.025, 5.98, -7.236], [-4.121, 6.046, -7.204], [-2.064, 7.422, -7.35], [-6.288, 7.242, -7.251], [-4.154, 4.557, -5.193], [-2.077, 8.88, -5.193], [-4.154, 10.478, -5.193], [-6.231, 8.88, -5.193], [0.0, 4.557, -5.193], [-2.077, 2.96, -5.193], [-4.154, 5.92, -3.116], [-2.077, 7.283, -3.116], [-8.308, 5.92, -3.116], [-6.231, 7.283, -3.116], [0.0, 5.92, -3.116], [2.077, 7.283, -3.116], [-4.154, 4.557, -1.038], [-2.077, 8.88, -1.038], [-4.154, 10.478, -1.038], [-6.231, 8.88, -1.038], [0.0, 4.557, -1.038], [-2.077, 2.96, -1.038], [-4.154, 5.92, 1.038], [-2.077, 7.283, 1.038], [-8.308, 5.92, 1.038], [-6.231, 7.283, 1.038], [0.0, 5.92, 1.038], [2.077, 7.283, 1.038], [-4.154, 4.557, 3.116], [-2.077, 8.88, 3.116], [-4.154, 10.478, 3.116], [-6.231, 8.88, 3.116], [0.0, 4.557, 3.116], [-2.077, 2.96, 3.116], [-4.154, 5.92, 5.193], [-2.077, 7.283, 5.193], [-8.308, 5.92, 5.193], [-6.231, 7.283, 5.193], [0.0, 5.92, 5.193], [2.077, 7.283, 5.193], [0.039, 4.461, 7.15], [-4.136, 4.615, 7.288], [-4.189, 10.424, 7.253], [-2.03, 8.911, 7.287], [-2.111, 2.933, 7.321], [-6.218, 8.746, 7.348], [0.109, 5.884, 9.099], [-4.325, 11.91, 9.194], [-4.125, 6.007, 9.335], [-1.96, 7.236, 9.356], [2.024, 7.472, 9.59], [-6.347, 7.24, 9.628], [0.808, 3.654, 10.742], [-4.864, 10.4, 11.143], [-4.142, 4.669, 11.397], [-0.905, 7.918, 11.652], [-1.968, 3.088, 12.038], [-6.732, 5.582, 12.218], [-5.054, 8.743, 13.215], [2.03, 5.947, 12.888], [-0.847, 5.297, 13.045], [0.594, 2.163, 13.186], [-4.471, 6.106, 13.414], [-2.392, 9.029, 13.601], [-0.089, 7.321, 14.413], [0.802, 4.265, 15.137], [-1.038, 1.4, 15.273], [-3.162, 7.288, 15.439], [-5.285, 4.485, 15.415], [-5.333, 8.893, 16.258], [-3.24, 2.994, 16.396], [-3.243, 11.814, 16.461], [-1.204, 5.883, 16.553], [1.146, 6.463, 17.04], [-0.916, 3.481, 17.098], [-5.118, 6.548, 17.22], [-3.076, 9.458, 17.214], [-1.067, 8.046, 18.264], [3.084, 5.092, 18.263], [-3.154, 5.066, 18.278], [1.03, 2.128, 18.264], [-0.135, 5.164, 19.226], [-4.284, 8.14, 19.297], [1.937, 8.121, 19.212], [-2.215, 11.099, 19.281], [1.829, 3.772, 20.34], [-2.344, 6.718, 20.381], [3.899, 6.738, 20.344], [-0.271, 9.677, 20.375], [-4.132, 10.253, 21.059], [0.016, 7.268, 21.005], [-6.211, 7.283, 21.061], [-2.06, 4.302, 21.008], [-2.195, 8.817, 22.174], [1.979, 5.888, 22.106], [-4.267, 5.853, 22.17], [-0.096, 2.921, 22.109], [-1.252, 5.939, 23.122], [-5.394, 8.931, 23.14], [0.832, 8.899, 23.125], [-3.321, 11.889, 23.152]]}, "structure_relaxed_in_r2scan": {"lattice_angstrom": [[4.154, 5.92, 0.0], [-8.308, 5.92, 0.0], [-1.154, 2.563, 40.111]], "species": ["Ge", "Ge", "Ge", "Ge", "Ge", "Ge", "Ge", "Ge", "Sc", "Sc", "Sc", "Sc", "Sc", "Sc", "As", "As", "As", "Ga", "Sc", "Sc", "As", "Ga", "Sc", "Sc", "As", "As", "In", "In", "In", "As", "Ga", "Ga", "Ga", "As", "As", "As", "In", "As", "In", "As", "In", "Ga", "As", "Ga", "As", "Ga", "As", "As", "In", "As", "In", "As", "In", "Ga", "As", "Ga", "As", "Ga", "As", "As", "In", "As", "In", "As", "In", "Ga", "As", "Ga", "As", "Ga", "As", "As", "As", "As", "In", "In", "In", "Ga", "Ga", "Ga", "As", "As", "As", "In", "As", "As", "In", "Sc", "Sc", "Sc", "In", "As", "As", "As", "As", "Sc", "Sc", "Sc", "Sc", "Sc", "Ge", "Ge", "Ge", "Ge", "Ge", "Ge", "Ge", "Ge", "Sc", "Sc", "Sc", "Sc", "Sc", "Sc", "Sc", "Sc", "Ge", "Ge", "Ge", "Ge", "Ge", "Ge", "Ge", "Ge", "Sc", "Sc", "Sc", "Sc", "Sc", "Sc", "Sc", "Sc"], "cartesian_positions_angstrom": [[-6.352, 7.872, -15.925], [-4.268, 10.83, -15.913], [-0.224, 7.886, -15.808], [-2.318, 4.901, -15.798], [0.062, 5.473, -15.171], [-1.996, 2.491, -15.148], [-4.16, 8.525, -14.946], [-6.182, 5.557, -14.949], [0.025, 1.133, -14.14], [2.08, 4.121, -14.095], [-2.186, 6.994, -14.057], [-4.232, 3.985, -13.966], [0.97, 7.009, -13.057], [-1.064, 4.137, -13.077], [1.11, 2.567, -12.086], [3.341, 5.575, -12.039], [-1.732, 8.753, -12.105], [-3.401, 5.596, -11.938], [-6.334, 5.591, -11.862], [-4.437, 8.627, -11.778], [-2.827, 3.101, -11.384], [-1.062, 6.332, -11.212], [1.284, 4.84, -10.626], [-0.802, 1.978, -10.196], [-4.64, 6.518, -10.073], [-0.793, 4.636, -9.113], [-2.23, 9.491, -9.227], [-5.292, 9.228, -8.875], [-3.383, 3.763, -8.738], [2.032, 7.38, -7.56], [-4.261, 11.554, -7.47], [-0.034, 6.012, -7.209], [-4.157, 6.091, -7.184], [-2.079, 7.438, -7.362], [-6.319, 7.277, -7.296], [-4.154, 4.557, -5.193], [-2.077, 8.88, -5.193], [-4.154, 10.478, -5.193], [-6.231, 8.88, -5.193], [0.0, 4.557, -5.193], [-2.077, 2.96, -5.193], [-4.154, 5.92, -3.116], [-2.077, 7.283, -3.116], [-8.308, 5.92, -3.116], [-6.231, 7.283, -3.116], [0.0, 5.92, -3.116], [2.077, 7.283, -3.116], [-4.154, 4.557, -1.038], [-2.077, 8.88, -1.038], [-4.154, 10.478, -1.038], [-6.231, 8.88, -1.038], [0.0, 4.557, -1.038], [-2.077, 2.96, -1.038], [-4.154, 5.92, 1.038], [-2.077, 7.283, 1.038], [-8.308, 5.92, 1.038], [-6.231, 7.283, 1.038], [0.0, 5.92, 1.038], [2.077, 7.283, 1.038], [-4.154, 4.557, 3.116], [-2.077, 8.88, 3.116], [-4.154, 10.478, 3.116], [-6.231, 8.88, 3.116], [0.0, 4.557, 3.116], [-2.077, 2.96, 3.116], [-4.154, 5.92, 5.193], [-2.077, 7.283, 5.193], [-8.308, 5.92, 5.193], [-6.231, 7.283, 5.193], [0.0, 5.92, 5.193], [2.077, 7.283, 5.193], [0.019, 4.463, 7.132], [-4.15, 4.633, 7.286], [-4.196, 10.429, 7.241], [-2.033, 8.914, 7.294], [-2.13, 2.948, 7.323], [-6.237, 8.757, 7.342], [0.079, 5.872, 9.109], [-4.324, 11.923, 9.186], [-4.14, 6.04, 9.344], [-1.97, 7.268, 9.37], [2.014, 7.467, 9.575], [-6.369, 7.285, 9.605], [0.77, 3.693, 10.789], [-4.875, 10.374, 11.089], [-4.168, 4.712, 11.389], [-0.848, 7.926, 11.647], [-1.995, 3.038, 12.04], [-6.773, 5.533, 12.251], [-5.057, 8.737, 13.179], [2.164, 5.903, 12.96], [-0.929, 5.271, 13.114], [0.561, 2.125, 13.17], [-4.515, 6.095, 13.421], [-2.398, 9.025, 13.566], [-0.064, 7.299, 14.378], [0.798, 4.255, 15.109], [-1.022, 1.403, 15.3], [-3.156, 7.283, 15.406], [-5.3, 4.448, 15.422], [-5.33, 8.861, 16.2], [-3.222, 2.995, 16.396], [-3.224, 11.809, 16.416], [-1.202, 5.878, 16.544], [1.144, 6.459, 17.034], [-0.912, 3.489, 17.117], [-5.111, 6.542, 17.215], [-3.098, 9.457, 17.205], [-1.077, 8.05, 18.248], [3.088, 5.073, 18.252], [-3.158, 5.085, 18.303], [1.034, 2.125, 18.255], [-0.132, 5.167, 19.251], [-4.276, 8.123, 19.322], [1.94, 8.12, 19.224], [-2.209, 11.089, 19.282], [1.84, 3.754, 20.329], [-2.324, 6.714, 20.398], [3.915, 6.723, 20.323], [-0.271, 9.669, 20.386], [-4.13, 10.245, 21.102], [0.024, 7.272, 21.035], [-6.21, 7.272, 21.104], [-2.061, 4.298, 21.038], [-2.174, 8.804, 22.199], [1.986, 5.881, 22.111], [-4.244, 5.839, 22.188], [-0.092, 2.911, 22.115], [-1.22, 5.919, 23.166], [-5.384, 8.918, 23.173], [0.859, 8.88, 23.175], [-3.317, 11.868, 23.186]]}}], "notes_on_the_results": {"notes": ["in cells 2 and 3 the two interfaces together are rich in the semiconductor's anions, as the search could choose among a face's endings and add atoms; a real contact with fewer to draw on could have another barrier", "at electron barriers under 0.17 eV the Fermi level is inside r²SCAN's own conduction band, whose electrons may hold the barrier up", "in 2 of its 3 cells the two crystals have mixed, so the interface isn't abrupt: the barrier there is that of the mixed layer found, and not of the contact's own crystal and face, and the interface energy includes the heat of that reaction, as far as this thin cell and short search let it go", "the search could add or remove atoms at the chemical potentials given, as if from a reservoir, and the interface energy includes what that gained; had the two crystals been their only source, with pure elements left over or the alloy's proportions shifted, the same cells would give 1.02 J/m², or less if those elements reacted in turn", "the calculated gap is 0.2 to 0.4 eV narrower than the measured one"]}, "run_times": ["structure search with the learned potential PET-MAD, 4 runs (132 to 179 atoms): 493 to 678 s each on 16 vCPUs (AMD EPYC, Intel Xeon).", "r²SCAN relaxation in our DFT code (179 atoms): 168 s on 60 vCPUs (Intel Xeon).", "r²SCAN single point in our DFT code (179 atoms): 627 s on 60 vCPUs (Intel Xeon).", "r²SCAN relaxation in our DFT code, 2 runs (132 to 149 atoms): 187 to 367 s each on 16 vCPUs (AMD EPYC).", "r²SCAN single point in our DFT code, 2 runs (132 to 149 atoms): 85 to 164 s each on 60 vCPUs (AMD EPYC, Intel Xeon)."]}